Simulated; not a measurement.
{"series": "Ti adatoms at a B step (with a triangular microfacet) of metals' close-packed faces", "what_changes": "the substrate's metal", "about": "These values are gathered from the members' own records, and the series may have further members that aren't given here. A pair of members is compared in the methods that have both. The methods disagree on it if two put it in opposite orders, each by more than any stated margin, and it's otherwise too close to tell if one is within that margin. Signs are counted likewise. A percentage is null where the mean size is within the margin. Agreement between methods doesn't show that they're right.", "quantities": [{"quantity": "barrier for hopping along the step's foot, in eV", "methods_and_checks": ["Plane-wave PAW in the DFT code. Sites and paths were searched on a learned potential that was corrected to each member's first method, and were converged in every semilocal one, while any hybrid's values are single points. The steps lie only four to six rows apart, and wider terraces weren't tried. That, the slab's thinness and its k-mesh can each move a small value by a large part of itself. A barrier for hopping is the highest saddle on the lowest route that was found from the adatom's lowest site to a copy of it, less that site's energy. Against 5 measured barriers along steps, r²SCAN+rVV10's median error is 35% (0.27 eV), and against 10 measured Ehrlich–Schwoebel barriers it is 0.15 eV (120% of their mean size), with 0.68 eV the worst. PBEsol's are 39% and 136%, and RPBE's 30% and 98%. Always guessing the median measured value would err by 18% and 0.05 eV (44%), so both miss our marks. It was noticed afterwards that one measured descent probably counts from a trap at the step's brink. Counted so, r²SCAN+rVV10's median error falls to 0.10 eV (85%), which still misses. Real steps have kinks, at which descent can be easier."], "members": [{"member": "Mg(0001)", "note": "Its own record lists a doubt, and the adatom is only metastable on the surface.", "r²SCAN+rVV10": 0.158, "PBEsol": 0.102, "RPBE": 0.153}, {"member": "Al(111)", "note": "Its own record lists a doubt, and the adatom is only metastable on the surface.", "r²SCAN+rVV10": 0.243, "PBEsol": 0.185, "RPBE": 0.194}, {"member": "Ti(0001)", "note": "Its own record lists a doubt.", "PBEsol": 0.322, "r²SCAN+rVV10": 0.201, "RPBE": 0.156}, {"member": "Co(0001)", "note": "Its own record lists a doubt.", "RPBE": 0.102, "r²SCAN+rVV10": 0.087}, {"member": "fcc Co(111)", "RPBE": 0.053, "r²SCAN+rVV10": 0.076}, {"member": "Ni(111)", "RPBE": 0.132, "r²SCAN+rVV10": 0.134}, {"member": "Cu(111)", "r²SCAN+rVV10": 0.245, "PBEsol": 0.219, "RPBE": 0.21}, {"member": "Zr(0001)", "note": "Its own record lists a doubt.", "PBEsol": 0.165, "r²SCAN+rVV10": 0.09, "RPBE": 0.083}, {"member": "Ru(0001)", "note": "Its own record lists a doubt.", "PBEsol": 0.205, "r²SCAN+rVV10": 0.223, "RPBE": 0.202}, {"member": "Rh(111)", "note": "Its own record lists a doubt.", "PBEsol": 0.156, "r²SCAN+rVV10": 0.154, "RPBE": 0.125}, {"member": "Pd(111)", "note": "Its own record lists a doubt, and the adatom is only metastable on the surface.", "PBEsol": 0.241, "r²SCAN+rVV10": 0.301, "RPBE": 0.21}, {"member": "Ag(111)", "note": "Its own record lists a doubt, and the adatom is only metastable on the surface.", "r²SCAN+rVV10": 0.248, "PBEsol": 0.276, "RPBE": 0.233}, {"member": "Hf(0001)", "note": "Its own record lists a doubt.", "PBEsol": 0.023, "r²SCAN+rVV10": 0.089, "RPBE": 0.075}, {"member": "Re(0001)", "r²SCAN+rVV10": 0.005, "PBEsol": 0.039, "RPBE": 0.0}, {"member": "Os(0001)", "r²SCAN+rVV10": 0.377, "PBEsol": 0.343, "RPBE": 0.338}, {"member": "Ir(111)", "note": "Its own record lists a doubt.", "r²SCAN+rVV10": 0.399, "PBEsol": 0.356, "RPBE": 0.326}, {"member": "Pt(111)", "note": "Its own record lists a doubt, and the adatom is only metastable on the surface.", "PBEsol": 0.378, "r²SCAN+rVV10": 0.419, "RPBE": 0.307}, {"member": "Au(111)", "note": "Its own record lists a doubt, and the adatom is only metastable on the surface.", "r²SCAN+rVV10": 0.37, "PBEsol": 0.34}], "agreement": {"RPBE against r²SCAN+rVV10": {"on_each_member's_sign": {"agree": 16, "disagree": 0, "too_close_to_tell": 1}, "on_each_pair's_order": {"agree": 115, "disagree": 2, "too_close_to_tell": 19}, "mean_difference": -0.0324, "mean_absolute_difference_as_percent_of_the_mean_size": 16.8, "mean_absolute_difference_in_changes_between_members_as_percent_of_their_mean_size": 26.5}, "PBEsol against r²SCAN+rVV10": {"on_each_member's_sign": {"agree": 14, "disagree": 0, "too_close_to_tell": 1}, "on_each_pair's_order": {"agree": 83, "disagree": 7, "too_close_to_tell": 15}, "mean_difference": -0.0115, "mean_absolute_difference_as_percent_of_the_mean_size": 19.6, "mean_absolute_difference_in_changes_between_members_as_percent_of_their_mean_size": 40.8}}}, {"quantity": "adsorption energy at the step's foot, in eV", "methods_and_checks": ["Plane-wave PAW in the DFT code. Sites and paths were searched on a learned potential that was corrected to each member's first method, and were converged in every semilocal one, while any hybrid's values are single points. The steps lie only four to six rows apart, and wider terraces weren't tried. That, the slab's thinness and its k-mesh can each move a small value by a large part of itself. An adsorption energy is from the clean slab and the free atom, and is negative where the atom binds. Against 26 measured adsorption energies of metal atoms, nearly all on metals, r²SCAN+rVV10's median error is 26% (0.53 eV; always guessing the measured median gives 15%), and it binds too strongly in 21. That misses our mark of 10%."], "members": [{"member": "Mg(0001)", "note": "Its own record lists a doubt, and the adatom is only metastable on the surface.", "r²SCAN+rVV10": -2.866, "PBEsol": -3.38, "RPBE": -2.758}, {"member": "Al(111)", "note": "Its own record lists a doubt, and the adatom is only metastable on the surface.", "r²SCAN+rVV10": -3.935, "PBEsol": -4.828, "RPBE": -3.942}, {"member": "Ti(0001)", "note": "Its own record lists a doubt.", "PBEsol": -5.799, "r²SCAN+rVV10": -4.808, "RPBE": -4.656}, {"member": "Co(0001)", "note": "Its own record lists a doubt.", "RPBE": -5.279, "r²SCAN+rVV10": -5.433}, {"member": "fcc Co(111)", "RPBE": -5.254, "r²SCAN+rVV10": -5.529}, {"member": "Ni(111)", "RPBE": -5.539, "r²SCAN+rVV10": -5.561}, {"member": "Cu(111)", "r²SCAN+rVV10": -4.259, "PBEsol": -4.911, "RPBE": -3.787}, {"member": "Zr(0001)", "note": "Its own record lists a doubt.", "PBEsol": -5.396, "r²SCAN+rVV10": -4.468, "RPBE": -4.416}, {"member": "Ru(0001)", "note": "Its own record lists a doubt.", "PBEsol": -7.105, "r²SCAN+rVV10": -6.206, "RPBE": -5.885}, {"member": "Rh(111)", "note": "Its own record lists a doubt.", "PBEsol": -7.659, "r²SCAN+rVV10": -6.806, "RPBE": -6.395}, {"member": "Pd(111)", "note": "Its own record lists a doubt, and the adatom is only metastable on the surface.", "PBEsol": -7.81, "r²SCAN+rVV10": -6.821, "RPBE": -6.483}, {"member": "Ag(111)", "note": "Its own record lists a doubt, and the adatom is only metastable on the surface.", "r²SCAN+rVV10": -3.431, "PBEsol": -4.055, "RPBE": -2.961}, {"member": "Hf(0001)", "note": "Its own record lists a doubt.", "PBEsol": -5.392, "r²SCAN+rVV10": -4.648, "RPBE": -4.47}, {"member": "Re(0001)", "r²SCAN+rVV10": -5.721, "PBEsol": -6.663, "RPBE": -5.465}, {"member": "Os(0001)", "r²SCAN+rVV10": -6.415, "PBEsol": -7.26, "RPBE": -6.072}, {"member": "Ir(111)", "note": "Its own record lists a doubt.", "r²SCAN+rVV10": -7.194, "PBEsol": -7.948, "RPBE": -6.709}, {"member": "Pt(111)", "note": "Its own record lists a doubt, and the adatom is only metastable on the surface.", "PBEsol": -8.109, "r²SCAN+rVV10": -7.354, "RPBE": -6.866}, {"member": "Au(111)", "note": "Its own record lists a doubt, and the adatom is only metastable on the surface.", "r²SCAN+rVV10": -4.77, "PBEsol": -5.509}], "agreement": {"all methods": {"on_each_member's_sign": {"agree": 18, "disagree": 0}, "on_each_pair's_order": {"agree": 145, "disagree": 3, "too_close_to_tell": 2}}, "RPBE against r²SCAN+rVV10": {"on_each_member's_sign": {"agree": 17, "disagree": 0}, "on_each_pair's_order": {"agree": 132, "disagree": 3, "too_close_to_tell": 1}, "mean_difference": 0.266, "mean_absolute_difference_as_percent_of_the_mean_size": 5.0, "mean_absolute_difference_in_changes_between_members_as_percent_of_their_mean_size": 12.7}, "PBEsol against r²SCAN+rVV10": {"on_each_member's_sign": {"agree": 15, "disagree": 0}, "on_each_pair's_order": {"agree": 103, "disagree": 0, "too_close_to_tell": 2}, "mean_difference": -0.808, "mean_absolute_difference_as_percent_of_the_mean_size": 15.2, "mean_absolute_difference_in_changes_between_members_as_percent_of_their_mean_size": 9.7}}}, {"quantity": "energy at the step's foot, from the terrace, in eV", "methods_and_checks": ["Plane-wave PAW in the DFT code. Sites and paths were searched on a learned potential that was corrected to each member's first method, and were converged in every semilocal one, while any hybrid's values are single points. The steps lie only four to six rows apart, and wider terraces weren't tried. That, the slab's thinness and its k-mesh can each move a small value by a large part of itself. It is negative where the step's foot binds the adatom more strongly than the terrace does. It wasn't checked against measurements."], "members": [{"member": "Al(111)", "note": "Its own record lists a doubt, and the adatom is only metastable on the surface.", "r²SCAN+rVV10": -1.078}, {"member": "Ti(0001)", "note": "Its own record lists a doubt.", "PBEsol": -0.842}, {"member": "Co(0001)", "note": "Its own record lists a doubt.", "RPBE": -0.436, "r²SCAN+rVV10": -0.503}, {"member": "fcc Co(111)", "RPBE": -0.316, "r²SCAN+rVV10": -0.411}, {"member": "Ni(111)", "RPBE": -0.707}, {"member": "Cu(111)", "r²SCAN+rVV10": -0.829, "PBEsol": -0.955, "RPBE": -0.771}, {"member": "Zr(0001)", "note": "Its own record lists a doubt.", "r²SCAN+rVV10": -0.78, "RPBE": -0.788}, {"member": "Ru(0001)", "note": "Its own record lists a doubt."}, {"member": "Rh(111)", "note": "Its own record lists a doubt.", "PBEsol": -0.604, "r²SCAN+rVV10": -0.593, "RPBE": -0.495}, {"member": "Pd(111)", "note": "Its own record lists a doubt, and the adatom is only metastable on the surface.", "PBEsol": -0.98, "RPBE": -0.926}, {"member": "Ag(111)", "note": "Its own record lists a doubt, and the adatom is only metastable on the surface.", "r²SCAN+rVV10": -0.773, "PBEsol": -0.858}, {"member": "Re(0001)", "RPBE": -0.615}, {"member": "Os(0001)"}, {"member": "Ir(111)", "note": "Its own record lists a doubt.", "r²SCAN+rVV10": -0.708, "PBEsol": -0.702, "RPBE": -0.543}, {"member": "Pt(111)", "note": "Its own record lists a doubt, and the adatom is only metastable on the surface.", "PBEsol": -0.822, "r²SCAN+rVV10": -0.84, "RPBE": -0.671}, {"member": "Au(111)", "note": "Its own record lists a doubt, and the adatom is only metastable on the surface."}]}, {"quantity": "Ehrlich–Schwoebel barrier, by a hop, in eV", "methods_and_checks": ["Plane-wave PAW in the DFT code. Sites and paths were searched on a learned potential that was corrected to each member's first method, and were converged in every semilocal one, while any hybrid's values are single points. The steps lie only four to six rows apart, and wider terraces weren't tried. That, the slab's thinness and its k-mesh can each move a small value by a large part of itself. An Ehrlich–Schwoebel barrier is the descent's saddle less that of the terrace's hop. Against 5 measured barriers along steps, r²SCAN+rVV10's median error is 35% (0.27 eV), and against 10 measured Ehrlich–Schwoebel barriers it is 0.15 eV (120% of their mean size), with 0.68 eV the worst. PBEsol's are 39% and 136%, and RPBE's 30% and 98%. Always guessing the median measured value would err by 18% and 0.05 eV (44%), so both miss our marks. It was noticed afterwards that one measured descent probably counts from a trap at the step's brink. Counted so, r²SCAN+rVV10's median error falls to 0.10 eV (85%), which still misses. Real steps have kinks, at which descent can be easier."], "members": [{"member": "Ti(0001)", "note": "Its own record lists a doubt.", "PBEsol": 1.253, "RPBE": 1.13}, {"member": "Co(0001)", "note": "Its own record lists a doubt.", "r²SCAN+rVV10": 0.393}, {"member": "fcc Co(111)", "RPBE": 0.808, "r²SCAN+rVV10": 1.111}, {"member": "Ni(111)", "RPBE": 0.877}, {"member": "Cu(111)", "r²SCAN+rVV10": 0.772, "PBEsol": 0.868, "RPBE": 0.709}, {"member": "Zr(0001)", "note": "Its own record lists a doubt.", "r²SCAN+rVV10": 1.083, "RPBE": 1.104}, {"member": "Ru(0001)", "note": "Its own record lists a doubt."}, {"member": "Rh(111)", "note": "Its own record lists a doubt.", "PBEsol": 0.649, "r²SCAN+rVV10": 0.683, "RPBE": 0.611}, {"member": "Pd(111)", "note": "Its own record lists a doubt, and the adatom is only metastable on the surface.", "PBEsol": 1.021, "r²SCAN+rVV10": 1.102, "RPBE": 1.01}, {"member": "Ag(111)", "note": "Its own record lists a doubt, and the adatom is only metastable on the surface.", "r²SCAN+rVV10": 0.581, "PBEsol": 0.695}, {"member": "Re(0001)", "r²SCAN+rVV10": 1.175, "PBEsol": 1.147, "RPBE": 1.041}, {"member": "Os(0001)"}, {"member": "Ir(111)", "note": "Its own record lists a doubt.", "r²SCAN+rVV10": 0.438, "PBEsol": 0.37, "RPBE": 0.366}, {"member": "Pt(111)", "note": "Its own record lists a doubt, and the adatom is only metastable on the surface.", "PBEsol": 0.634, "r²SCAN+rVV10": 0.745, "RPBE": 0.658}, {"member": "Au(111)", "note": "Its own record lists a doubt, and the adatom is only metastable on the surface.", "r²SCAN+rVV10": 0.357, "PBEsol": 0.363}]}, {"quantity": "Ehrlich–Schwoebel barrier, by exchange, in eV", "methods_and_checks": ["Plane-wave PAW in the DFT code. Sites and paths were searched on a learned potential that was corrected to each member's first method, and were converged in every semilocal one, while any hybrid's values are single points. The steps lie only four to six rows apart, and wider terraces weren't tried. That, the slab's thinness and its k-mesh can each move a small value by a large part of itself. An Ehrlich–Schwoebel barrier is the descent's saddle less that of the terrace's hop. Against 5 measured barriers along steps, r²SCAN+rVV10's median error is 35% (0.27 eV), and against 10 measured Ehrlich–Schwoebel barriers it is 0.15 eV (120% of their mean size), with 0.68 eV the worst. PBEsol's are 39% and 136%, and RPBE's 30% and 98%. Always guessing the median measured value would err by 18% and 0.05 eV (44%), so both miss our marks. It was noticed afterwards that one measured descent probably counts from a trap at the step's brink. Counted so, r²SCAN+rVV10's median error falls to 0.10 eV (85%), which still misses. Real steps have kinks, at which descent can be easier."], "members": [{"member": "Ti(0001)", "note": "Its own record lists a doubt.", "PBEsol": 0.262, "RPBE": 0.27}, {"member": "Co(0001)", "note": "Its own record lists a doubt.", "RPBE": 0.383, "r²SCAN+rVV10": 0.393}, {"member": "fcc Co(111)", "RPBE": 0.37}, {"member": "Ni(111)", "RPBE": 0.117}, {"member": "Cu(111)", "r²SCAN+rVV10": 0.192, "PBEsol": 0.056, "RPBE": 0.057}, {"member": "Zr(0001)", "note": "Its own record lists a doubt.", "r²SCAN+rVV10": 0.138, "RPBE": 0.091}, {"member": "Ru(0001)", "note": "Its own record lists a doubt."}, {"member": "Rh(111)", "note": "Its own record lists a doubt.", "PBEsol": 0.143, "r²SCAN+rVV10": 0.075, "RPBE": 0.064}, {"member": "Pd(111)", "note": "Its own record lists a doubt, and the adatom is only metastable on the surface.", "PBEsol": 0.003, "r²SCAN+rVV10": 0.037, "RPBE": 0.006}, {"member": "Ag(111)", "note": "Its own record lists a doubt, and the adatom is only metastable on the surface.", "r²SCAN+rVV10": 0.056, "PBEsol": 0.021}, {"member": "Re(0001)", "r²SCAN+rVV10": 1.19, "PBEsol": 1.116, "RPBE": 1.064}, {"member": "Os(0001)"}, {"member": "Ir(111)", "note": "Its own record lists a doubt.", "r²SCAN+rVV10": 0.477, "PBEsol": 0.52, "RPBE": 0.446}, {"member": "Pt(111)", "note": "Its own record lists a doubt, and the adatom is only metastable on the surface.", "PBEsol": 0.038, "r²SCAN+rVV10": -0.022, "RPBE": 0.016}]}]}